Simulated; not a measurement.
{"formula": "NaNiZr2F11", "space_group": "C2/m", "property": "refractive index and optical absorption", "method": {"name": "r²SCAN+U by independent particles, moved to HSE06's gap, without excitons, local fields, phonons or spin–orbit coupling", "program": "dft", "known_error": "We have no test on magnets, and in our tests on 54 other crystals with direct gaps over 1.2 eV, it missed the refractive index measured below the gap by 3% on average."}, "notes": ["In a magnet one shift for all transitions is crude, and those within an ion's own shell, which colour many such crystals, are missing.", "The onsets share the error of HSE06's gap. In our tests on 44 magnetic insulators of 3d metals, HSE06 missed the measured gap, mostly an edge of absorption, by 0.7 eV on average, and was usually too wide.", "The remaining notes are on the crystal's structure and ground state.", "In our tests on five chlorides and bromides, the gap in r²SCAN with a U was up to 1.5 eV too narrow. We have tested no fluoride, whose gap may be several eV too narrow.", "r²SCAN+U can choose the wrong magnetic order, or give one to a crystal that really has none."], "values": {"refractive_index_at_long_wavelengths": 1.49, "electronic_permittivity": 2.23, "refractive_index_at_589_nm": 1.51, "refractive_index_at_589_nm_by_polarisation": {"along c": 1.49, "along b": 1.51, "perpendicular to the bc plane": 1.52}, "birefringence_at_long_wavelengths": 0.03, "birefringence_at_589_nm": 0.033, "abbe_number": 68, "onset_of_direct_absorption_at_1_per_μm_eV": 6.99, "onset_above_band_gap_eV": 0.43, "onset_of_direct_absorption_at_10_per_μm_eV": 8.15, "direct_absorption_at_589_nm_per_μm": 0, "efficiency_of_an_ideal_solar_cell_0.5_μm_thick_by_direct_absorption_percent": 0.0}, "structure": {"cell": {"a": 9.087, "b": 6.686, "c": 7.756, "beta": 116.34}, "sites": [["Na", "2a", 0, 0, 0], ["Ni", "2c", 0, 0, 0.5], ["Zr", "4i", 0.4926, 0, 0.7631], ["F", "2d", 0, 0.5, 0.5], ["F", "4g", 0, 0.3271, 0], ["F", "4i", 0.2443, 0, 0.6497], ["F", "4i", 0.2677, 0, 0.1076], ["F", "8j", 0.0174, 0.203, 0.3145]], "relaxed_in": "r²SCAN+U (U = 2.4 eV on Ni)", "starting_structure": "a measured one from the Crystallography Open Database"}, "ground_state": {"method": "r²SCAN+U", "program": "dft", "energy_above_hull_meV_per_atom": 8, "magnetic_order": "antiferromagnetic"}, "notes_on_the_results": {"notes": ["Every transition is moved up by 1.07 eV, which makes the least direct gap 6.55 eV, as in HSE06. That is also its band gap.", "The transition across r²SCAN+U's least direct gap is forbidden or nearly so: its Kane energy 2|p|²/m is under 0.01 eV. The first transition at that point whose mean Kane energy is 1 eV or more lies 2.43 eV higher.", "Direct absorption that is under 1 per μm, but can still matter in a thick piece, begins at the least direct gap of 6.55 eV.", "Some polarisation reaches 1 per μm at 6.97 eV, and at 7.37 eV all of them do, a spread of 0.40 eV. The first polarisation lies at 29° from a and the last at 24° from c, 72° apart. In between, the strongest absorption falls back to 0.73 per μm, at 7.29 eV.", "Up to 14 eV, the mean ε₂, smoothed, has peaks of 2.9 at 9.2 eV, 2.1 at 11.9 eV and 2.0 at 12.7 eV."]}, "run_times": {"this_property": ["HSE06 single point with band energies (30 atoms, 18 k-points, bands at 6 k-points, spin-polarised): 83 s on 16 vCPUs (AMD EPYC).", "r²SCAN+U single point with independent-particle optics, 2 runs (30 atoms, 120 k-points, spin-polarised): 3.1 min (1 k-point for the optics, 87 empty bands) and 1.8 h (120 empty bands) on 16 vCPUs (AMD EPYC).", "Together these used 29 vCPU-hours."]}}